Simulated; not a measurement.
{"formula": "Fe2BP3O12", "space_group": "P6_3/m", "property": "the band gap in the modified Becke–Johnson potential, a semilocal stand-in for a hybrid", "method": {"name": "the mBJ potential, starting from the crystal as relaxed in r²SCAN+U (U = 2.5 eV on Fe)", "program": "VASP 6.6.1", "run_in": "mBJ", "in_general": "Tran and Blaha's potential (2009) is made for gaps. It is self-consistent on the ground state's structure and magnetic order, without spin–orbit coupling. In our tests against measured gaps, it erred by 0.2 eV without bias for 29 common s–p semiconductors, where r²SCAN was 0.55 too low. mBJ averaged 0.7 too low for wide-gap insulators, 0.4 for empty d shells and 1.3 for copper(I). Open d shells can be far off. VASP gives the potential and its levels, and our own scripts find the band edges.", "caveats": ["The authors of mBJ fitted its two parameters to the measured band gaps of 23 solids, and this crystal may have been among them."]}, "structure": {"cell": {"a": 8.037, "c": 7.44}, "sites": [["Fe", "4f", "1/3", "2/3", 0.0485], ["B", "2a", 0, 0, 0.25], ["P", "6h", 0.3601, 0.0452, 0.25], ["O", "6h", 0.0577, 0.1903, 0.25], ["O", "6h", 0.1251, 0.5219, 0.25], ["O", "12i", 0.1629, 0.7298, 0.5798]], "relaxed_in": "r²SCAN+U (U = 2.5 eV on Fe)", "starting_structure": "a measured one from the Crystallography Open Database"}, "values": {"band_gap_in_mBJ_in_eV": 3.29, "excess_of_the_least_direct_gap_over_the_band_gap_in_mBJ_in_eV": 0}, "notes_on_the_results": {"notes": ["Band gap in mBJ, by VASP, on the structure and in the magnetic order that r²SCAN+U gave: 3.29 eV, direct, at L.", "The potential's strength c, which follows from the cell's mean of |∇ρ|/ρ, is 1.46. Becke and Johnson's own potential has c = 1.", "Band gap in r²SCAN+U itself, by our DFT code in the ground state: 2.99 eV, indirect, from L to Γ.", "Moments within atomic spheres in mBJ: Fe 4.11 μB (r²SCAN+U has 4.02)."]}, "run_times": {"this_calculation": ["VASP, mBJ ground state and band-edge search, including its r²SCAN start (36 atoms, 3×3×3 k-mesh, spin-polarised): 46 min on 16 vCPUs (Intel Xeon)."]}}